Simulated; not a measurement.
{"formula": "Mn2Au5", "space_group": "C2/m", "property": "phonon-limited electrical resistivity", "method": {"name": "Harmonic phonons and their coupling to each spin's electrons by linear response in PBEsol, without spin–orbit coupling, and then the Boltzmann equation with the spins held in the ground state's order, whose result our own script scales to the converged plasma energies", "program": "dft", "known_error": "It leaves out magnons and disorder of the spins, and in our tests it gave 0.24 to 0.79 times the measured resistivities of seven magnets that are ordered at 300 K, and Fe's current a polarisation of 21%, against 77% measured in a film (arXiv:2412.20531)."}, "notes": ["The mesh of phonons stands for a supercell 12 Å wide.", "The resistivity that is given without an axis is the inverse of the conductivity's mean over directions, any mean free path is a mean too, and each plasma energy a root mean square.", "Magnons and disorder of the spins are left out. They add to the resistivity and mix the two spins' currents, the more so the nearer the ordering temperature is, which isn't calculated here. Spin–orbit coupling, which mixes the spins, is left out too, and may matter with Au.", "A magnet's phonons are interpolated plainly, with no correction from the mesh for the Fermi surface, which can put λ a fifth or more off.", "These numbers are for spins that are held in order, which can itself make directions differ. If the real crystal orders only below 300 K, or not at all, then at 300 K its current isn't polarised, and any disordered moments may scatter more than the phonons do.", "It's in PBEsol since we don't run r²SCAN's linear response on magnets.", "The remaining notes are on the crystal's structure and ground state.", "r²SCAN can give a metal moments that are too large, or that the real one lacks, and can choose the wrong order."], "caution": "Some of these results are doubtful; see the notes after them.", "values": {"resistivity_300K_microohm_cm": 11, "principal_resistivity_300K_microohm_cm": [9.3, 11, 15], "current_weighted_mean_free_path_300K_nm": 17, "size_of_the_currents_spin_polarisation_percent": 0, "carriers_by_spin": {"each": {"plasma_energy_eV": 2.9, "states_at_fermi_level_per_eV_per_atom": 0.15, "electron_phonon_coupling_lambda": 0.16, "transport_electron_phonon_coupling": 0.16}}}, "structure": {"cell": {"a": 9.296, "b": 3.918, "c": 6.54, "beta": 97.92}, "sites": [["Mn", "4i", 0.4246, 0, 0.2836], ["Au", "2a", 0, 0, 0], ["Au", "4i", 0.1359, 0, 0.429], ["Au", "4i", 0.2842, 0, 0.8541]], "relaxed_in": "r²SCAN", "starting_structure": "a measured one from the Crystallography Open Database"}, "ground_state": {"method": "r²SCAN", "program": "dft", "energy_above_hull_meV_per_atom": 7, "magnetic_order": "antiferromagnetic"}, "notes_on_the_results": {"notes": ["The values aren't for the structure given, but for the one to which it relaxes again in PBEsol, where its volume is 4.3% smaller. The moments within its atoms' spheres are 9% below the ground state's.", "The two spins conduct alike along every direction, so the current isn't polarised.", "Any mean free path isn't scaled to the converged plasma energies, and its convergence wasn't checked. With an eighth of the points on the mesh for the Fermi surface, the resistivity differs by up to 2%. For any spin that carries much of the current, the full mesh's density of states is within 3% of the converged one. The phonons' own mesh wasn't refined. The phonons were calculated directly at none of the wavevectors that would double the primitive cell, so an instability there could be missed."]}, "run_times": {"this_property": ["PBEsol single point (7 atoms, 72 k-points, spin-polarised): 7 s on 4 vCPUs (AMD EPYC).", "PBEsol single point (7 atoms, 784 k-points, spin-polarised): 19 s on 16 vCPUs (Intel Xeon).", "PBEsol relaxation (7 atoms, 360 k-points, spin-polarised, 6 steps): 22 s on 16 vCPUs (Intel Xeon).", "PBEsol DFPT electron–phonon coupling with its ground state and Boltzmann resistivity (7 atoms, 405 k-points, 15-point q-mesh, 7,680-point fine k- and q-mesh, spin-polarised): 82 min on 60 vCPUs (Intel Xeon).", "Together these used 83 vCPU-hours."]}}